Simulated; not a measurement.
{"formula": "Ba2GaAsP", "space_group": "Pmmn", "property": "orbital make-up of the electronic states", "method": {"name": "r²SCAN+rVV10, with Löwdin's projections of the states", "program": "our DFT code", "known_error": "In our tests on 61 crystals, our DFT code and VASP agreed within 0.05 eV on a centre and 1 point on a share nine times in ten, but another choice of orbitals often changes a share by 10 to 60% of itself, and typically moves a centre by 0.1 eV, or by 0.3 for an early metal's d and 0.7 for a metal's p."}, "notes": ["Our DFT code projects the states on free atoms' orbitals, made orthogonal by Löwdin's method, and our own script averages over energy, so counts and shares are approximate.", "A shell's centre is the mean energy of the middle 80% of its filled states, over all its element's atoms, and its marks are the means around their 10% and 90% points. Its count includes its share of the bonds, so a formally empty shell has one too.", "Energies are from the Fermi level, and states are counted down to −17 eV. A shell may have gaps between its marks, so its centre is a mean and needn't be a level. Weight in a distant band can pull a mark far out, and the centre too.", "Densities of states are of both spins, and are converged to about 5%, except beside narrow peaks and in dips. Those at the Fermi level are averaged over about 0.1 eV, so beside a steep edge they take in its tail.", "The rest of the states lies in shells that aren't named, such as most elements' outer s, or in no orbital, as between the atoms. Most metals' empty p shells aren't projected on, so their neighbours' counts and shares take in part of that weight.", "The empty d shell of Ba is projected on for the shares, and not for the counts.", "The d shell of Ba is wide enough to take in part of the neighbours' states, so its weight at the Fermi level can be too high.", "These states are calculated without spin–orbit coupling, which would split Ba 5p."], "structure": {"origin_choice": 2, "cell": {"a": 4.424, "b": 8.63, "c": 7.924}, "sites": [["Ba", "4e", 0.25, 0.0145, 0.2351], ["Ga", "2a", 0.25, 0.25, 0.5873], ["As", "2a", 0.25, 0.25, 0.8909], ["P", "2b", 0.25, 0.75, 0.5463]], "relaxed_in": "r²SCAN+rVV10", "starting_structure": "a calculated one from the Alexandria database"}, "values": {"filled_shells": {"Ba 5p": {"electrons_per_atom": 6.0, "centre_eV": -13.81, "lower_mark_eV": -14.1, "upper_mark_eV": -13.0}, "Ga 4s": {"electrons_per_atom": 1.2, "centre_eV": -7.13, "lower_mark_eV": -11.5, "upper_mark_eV": -2.8}, "Ga 4p": {"electrons_per_atom": 2.3, "centre_eV": null, "lower_mark_eV": null, "upper_mark_eV": -0.3}, "As 4s": {"electrons_per_atom": 1.7, "centre_eV": -10.26, "lower_mark_eV": -12.0, "upper_mark_eV": -7.5}, "As 4p": {"electrons_per_atom": 4.5, "centre_eV": -2.06, "lower_mark_eV": -4.6, "upper_mark_eV": -1.0}, "P 3p": {"electrons_per_atom": 4.2, "centre_eV": -2.75, "lower_mark_eV": -5.8, "upper_mark_eV": -1.5}}, "states_at_the_fermi_level_per_eV_per_atom": 0.36, "mean_states_per_eV_per_atom_in_ranges_from_the_fermi_level": {"−1.5 to 0 eV": 0.31, "−0.3 to 0 eV": 0.36, "0 to 0.3 eV": 0.32, "0 to 1.5 eV": 0.38}, "shares_at_the_fermi_level_percent": {"Ba 5d": 40, "Ga 4p": 33, "P 3p": 9, "As 4p": 8, "Ga 4s": 4, "the rest": 7}, "states_at_the_fermi_level_per_eV_per_atom_of_its_element": {"Ba 5d": 0.36, "Ga 4s": 0.069, "Ga 4p": 0.59, "As 4s": 0.002, "As 4p": 0.14, "P 3p": 0.16}}, "ground_state": {"method": "r²SCAN+rVV10", "program": "our DFT code", "energy_above_hull_meV_per_atom": 94, "magnetic_order": "none"}, "notes_on_the_results": {"notes": ["Part of Ga 4p lies far down, among the s bands, which pull its lower mark down to −11.7 eV, and can pull its centre too, which comes out at −4.29 eV, so neither is given as a value.", "Within 1.5 eV of the Fermi level the density of states, per eV and atom and averaged over about 0.1 eV, is highest (0.67) at the upper end of that range. Within 1.5 eV of the Fermi level it is lowest (0.15) at −0.75 eV."]}, "run_times": {"this_property": ["Our DFT code, r²SCAN+rVV10 single point with density of states, 2 runs (10 atoms, 160 k-points, 1,080-point k-mesh for the density of states): 28 to 33 s each on 16 vCPUs (AMD EPYC).", "Of these, the runs added for the analysis of the shells (methods run: r²SCAN+rVV10) used 7.5 vCPU-minutes.", "Of these, the runs added for the analysis of the Fermi level (methods run: r²SCAN+rVV10) used 8.8 vCPU-minutes.", "A calculation may also rest on runs that weren't added for it."]}}